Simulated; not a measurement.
{"property": "core-level binding energies and their shifts (XPS)", "surface": "bare NiAl(110)", "species": "AlMe2(OiPr) (isopropoxodimethylaluminium), adsorbed whole. Its O is bonded to 1 Al of the surface; its Al is bonded to 1 Ni of the surface.", "structure_from": "r²SCAN+rVV10 in our DFT code relaxed it, after a search with a learned potential. It's the lowest structure found in which the adsorbate stays whole, and its reactions, which may lead lower, weren't searched for. In that functional it lies at -2.08 eV from the clean slab and the free adsorbate.", "series": ["Core levels after adsorption of compounds of Al on bare NiAl(110), changing the ligands", "Core levels after adsorption of AlMe2(OiPr) on bare silicides and aluminides, changing the compound"], "slab": "The slab was cut from the bulk crystal, with 4 atomic layers. The lowest 2 are held at the bulk's places. Here its cell has 32 Ni, 33 Al, 5 C, 13 H and O in all, on 0.92 nm², which makes 1.08 of the added species per nm².", "definition": "A binding energy is the energy that takes one electron out of that atom's core shell, with the other electrons relaxed and the nuclei held, as in the main line of an X-ray photoelectron spectrum (XPS). It counts from the Fermi level. For a shift from a gas, the clean face's work function is added. A shift is this line less the other, so that a positive one is a higher binding energy. Its initial-state part is the change in the depth of the shell's Kohn–Sham level without a hole, and its final-state part is the rest, which is negative where the hole is better screened. Satellites, multiplets and vibrations are left out.", "method": "Plane-wave PAW DFT in VASP 6.6.1, in r²SCAN, RPBE and PBEsol, all on that one structure, with a cutoff of 450 eV, real-space projectors, Gaussian smearing of 0.15 eV, a Γ-centred 3×3 mesh, and the Coulomb kernel cut off across the vacuum. The PAW files are Ni, Al_GW, C, H and O. Each energy is the difference of two self-consistent total energies, with and without the hole (ΔSCF). The hole is spherical and has no spin, and the rest of the core is frozen. The runs have no spin. The electron goes to the Fermi level. Our own classical correction, for a charge and its mirror image with the calculated dipole, takes out the repulsion of the hole's periodic images. Charges are Bader's, from critic2, and count the hole's own. They're only a rough guide to a shift, since a hole makes its atom's basin swell, and the border between two atoms of one element moves easily. So a species' gain of Bader electrons overstates what the hole draws from the slab, most of all where its atom is bonded to the surface. A bond here is a distance within about 0.4 Å of the sum of two covalent radii.", "scale": "The calculation gives only differences, so each functional is made to match one measured line of each element, which no shift depends on: Al 2p3/2 at 72.7 eV from the Fermi level in aluminium (as given by Preobrajenski et al., 2021); O 1s at 539.9 eV in H2O gas (as given by Ozaki et al., 2016); C 1s at 290.84 eV in CH4 gas (as given by Wang and Chong, 2025); Ni 2p3/2 at 852.8 eV from the Fermi level in NiAl (as given by Hsu et al., 1988).", "known_errors": "Our lab check was on faces of metals, clean and with atoms or small molecules. r²SCAN missed 19 measured shifts of the substrate's own top atoms by 0.07 eV on average, or 20% of their mean size (RPBE by 0.06 eV and PBEsol by 0.06 eV), and by 0.1 at most, and had the right sign in 15 of the 15 of 0.2 eV or more. It missed 34 binding energies by 0.20 eV on average, or 0.05% (RPBE by 0.26 eV and PBEsol by 0.27 eV), and by 0.7 at most. In a change of those from one species or surface to another it missed by 0.29 eV, or 23% of the changes' mean size. That met our own marks. It had no case like this one, with such a species on this sort of substrate, so these values' errors may be larger. The scale of Al is set in a metallic crystal, and carries over to other materials less well. On such scales r²SCAN's binding energies of gases were off from measurements by -0.1 to +0.1 eV for Sn, -1.2 to -0.3 eV for Ti, -1.1 to -0.3 eV for Cr, +0.3 to +0.4 eV for Fe and +0.2 to +0.9 eV for Co (at most 0.3%), and no other element was tested. A distance between such a line and another element's has that error too, and shifts between like compounds should be surer. On the molecules by which we chose the PAW files, r²SCAN's shifts differed on average from those of all-electron PySCF, whose whole core relaxes, by 0.15 eV for Al (6%; 6 molecules; 0.09 eV in the final-state part alone), 0.03 eV for O (2%; 8 molecules; 0.05 eV in the final-state part alone), 0.05 eV for C (1%; 10 molecules; 0.03 eV in the final-state part alone) and 0.08 eV for Ni (8%; 3 molecules; 0.23 eV in the final-state part alone). In tests on Al, Cu or Ru, a line moved by 0.02 eV on average and 0.07 at most with the holes twice as far apart, at the same coverage (6 holes, in PBEsol); by 0.01 eV on average and 0.02 at most with a finer k-mesh (6 holes, in PBEsol); by 0.04 eV on average and 0.14 at most with a cutoff of 600 eV and exact projectors (6 holes, in r²SCAN). At the top of a tall species the holes' distance moved one by 0.11 eV. No thicker slab of a metal was tested. No shift of a surface species from a free molecule was checked against measurements, and such a one also has the error of the face's vacuum level. The lines are for this coverage, and include the field of the species in the other cells. In three PBEsol tests outside metals, a quarter of the coverage moved a line by 0.14 to 0.37 eV, or 14 to 27% of the species' change to the vacuum level. A line also depends on its structure: bonds 0.02 Å shorter moved one molecule's Hf 4f by 0.22 eV.", "substrate": {"about": "Its own lines are of a hole in a supercell of 128 atoms of the bulk crystal, at the slab's calculated lattice. The scales' crystals have lattices of their own, so even a pure metal's line can differ a little from the one that sets its scale.", "binding_energy_eV": {"Ni 2p3/2": {"r²SCAN": 852.87, "RPBE": 852.87, "PBEsol": 852.87}, "Al 2p3/2": {"r²SCAN": 72.42, "RPBE": 72.48, "PBEsol": 72.46}}, "clean_face's_work_function_eV": {"r²SCAN": 4.83, "RPBE": 4.62, "PBEsol": 4.81}, "work_function_with_the_species_in_r²SCAN_eV": 4.42}, "lines": [{"line": "Al 2p3/2", "atom": "Al1", "which_is": "Al in AlMe2(OiPr), bonded to O and 2 C, and to Ni of the surface", "atoms_like_it_with_itself": 1, "bond_lengths_ang": {"O": [1.86], "C": [1.97, 1.98], "surface Ni": [2.57]}, "height_over_the_clean_face's_outermost_heavy_atom_ang": 2.3, "binding_energy_eV": {"r²SCAN": 72.43, "RPBE": 72.49, "PBEsol": 72.43}, "shifts": [{"from": "the substrate's own line", "eV": {"r²SCAN": 0.01, "RPBE": 0.01, "PBEsol": -0.02}, "initial-state_part_in_r²SCAN_eV": -0.71, "final-state_part_in_r²SCAN_eV": 0.72}, {"from": "free AlMe2(OiPr)'s Al bonded to O and 2 C", "eV": {"r²SCAN": -2.18, "RPBE": -2.24, "PBEsol": -2.13}, "initial-state_part_in_r²SCAN_eV": 0.47, "final-state_part_in_r²SCAN_eV": -2.65}], "in_r²SCAN": {"bader_charge_without_and_with_the_hole_e": [2.23, 1.82], "species'_gain_of_bader_electrons_with_the_hole": 1.03, "correction_for_the_hole's_images_already_included_eV": -0.04}}, {"line": "O 1s", "atom": "O2", "which_is": "O in AlMe2(OiPr), bonded to C and Al, and to Al of the surface", "atoms_like_it_with_itself": 1, "bond_lengths_ang": {"C": [1.46], "Al": [1.86], "surface Al": [1.84]}, "height_over_the_clean_face's_outermost_heavy_atom_ang": 2.1, "binding_energy_eV": {"r²SCAN": 531.52, "RPBE": 531.51, "PBEsol": 531.67}, "shifts": [{"from": "free AlMe2(OiPr)'s O bonded to C and Al", "eV": {"r²SCAN": -0.45, "RPBE": -0.57, "PBEsol": -0.44}, "initial-state_part_in_r²SCAN_eV": 1.86, "final-state_part_in_r²SCAN_eV": -2.31}], "in_r²SCAN": {"bader_charge_without_and_with_the_hole_e": [-1.48, -0.88], "species'_gain_of_bader_electrons_with_the_hole": 0.35, "correction_for_the_hole's_images_already_included_eV": -0.06}}, {"line": "C 1s", "atom": "C3", "which_is": "C in AlMe2(OiPr), bonded to H, O and 2 C", "atoms_like_it_with_itself": 1, "bond_lengths_ang": {"H": [1.1], "O": [1.46], "C": [1.51, 1.51]}, "height_over_the_clean_face's_outermost_heavy_atom_ang": 3.0, "binding_energy_eV": {"r²SCAN": 286.1, "RPBE": 286.08, "PBEsol": 286.12}, "shifts": [{"from": "free AlMe2(OiPr)'s C bonded to H, O and 2 C", "eV": {"r²SCAN": -0.97, "RPBE": -1.09, "PBEsol": -1.01}, "initial-state_part_in_r²SCAN_eV": 1.02, "final-state_part_in_r²SCAN_eV": -1.99}], "in_r²SCAN": {"bader_charge_without_and_with_the_hole_e": [0.44, -0.61], "species'_gain_of_bader_electrons_with_the_hole": 0.42, "correction_for_the_hole's_images_already_included_eV": -0.11}}, {"line": "C 1s", "atom": "C4", "which_is": "C in AlMe2(OiPr), bonded to 3 H and Al", "atoms_like_it_with_itself": 2, "bond_lengths_ang": {"H": [1.09, 1.1, 1.1], "Al": [1.97]}, "height_over_the_clean_face's_outermost_heavy_atom_ang": 3.3, "binding_energy_eV": {"r²SCAN": 282.87, "RPBE": 282.97, "PBEsol": 282.99}, "shifts": [{"from": "free AlMe2(OiPr)'s C bonded to 3 H and Al", "eV": {"r²SCAN": -1.88, "RPBE": -1.98, "PBEsol": -1.88}, "initial-state_part_in_r²SCAN_eV": 0.11, "final-state_part_in_r²SCAN_eV": -1.99}], "in_r²SCAN": {"bader_charge_without_and_with_the_hole_e": [-0.68, -1.36], "species'_gain_of_bader_electrons_with_the_hole": 0.36, "range_of_the_like_atoms'_initial-state_shifts_from_this_one_eV": [0.0, 0.07], "correction_for_the_hole's_images_already_included_eV": -0.14}}, {"line": "C 1s", "atom": "C5", "which_is": "C in AlMe2(OiPr), bonded to 3 H and C", "atoms_like_it_with_itself": 2, "bond_lengths_ang": {"H": [1.09, 1.09, 1.09], "C": [1.51]}, "height_over_the_clean_face's_outermost_heavy_atom_ang": 3.6, "binding_energy_eV": {"r²SCAN": 284.55, "RPBE": 284.61, "PBEsol": 284.56}, "shifts": [{"from": "free AlMe2(OiPr)'s C bonded to 3 H and C", "eV": {"r²SCAN": -0.92, "RPBE": -1.03, "PBEsol": -0.95}, "initial-state_part_in_r²SCAN_eV": 0.76, "final-state_part_in_r²SCAN_eV": -1.68}], "in_r²SCAN": {"bader_charge_without_and_with_the_hole_e": [0.04, -1.11], "species'_gain_of_bader_electrons_with_the_hole": 0.33, "range_of_the_like_atoms'_initial-state_shifts_from_this_one_eV": [0.0, 0.14], "correction_for_the_hole's_images_already_included_eV": -0.19}}, {"line": "Ni 2p3/2", "atom": "Ni6", "which_is": "surface Ni bonded to 6 Al and 4 Ni, and to Al of the species", "atoms_like_it_with_itself": 1, "bond_lengths_ang": {"Al": [2.38, 2.41, 2.44, 2.47, 2.51, 2.53], "Ni": [2.78, 2.78, 2.83, 2.92], "species Al": [2.57]}, "height_over_the_clean_face's_outermost_heavy_atom_ang": -0.2, "binding_energy_eV": {"r²SCAN": 852.9, "RPBE": 852.88, "PBEsol": 852.86}, "shifts": [{"from": "the substrate's own line", "eV": {"r²SCAN": 0.03, "RPBE": 0.01, "PBEsol": -0.01}, "initial-state_part_in_r²SCAN_eV": -0.01, "final-state_part_in_r²SCAN_eV": 0.04}], "in_r²SCAN": {"bader_charge_without_and_with_the_hole_e": [-2.15, -1.37], "correction_for_the_hole's_images_already_included_eV": 0.0}}, {"line": "Al 2p3/2", "atom": "Al7", "which_is": "surface Al bonded to 6 Ni and 2 Al, and to O of the species", "atoms_like_it_with_itself": 1, "bond_lengths_ang": {"Ni": [2.5, 2.51, 2.53, 2.55, 2.7, 2.7], "Al": [2.88, 2.89], "species O": [1.84]}, "height_over_the_clean_face's_outermost_heavy_atom_ang": 0.2, "binding_energy_eV": {"r²SCAN": 72.76, "RPBE": 72.81, "PBEsol": 72.78}, "shifts": [{"from": "the substrate's own line", "eV": {"r²SCAN": 0.34, "RPBE": 0.33, "PBEsol": 0.32}, "initial-state_part_in_r²SCAN_eV": 0.31, "final-state_part_in_r²SCAN_eV": 0.03}], "in_r²SCAN": {"bader_charge_without_and_with_the_hole_e": [1.87, 0.54], "correction_for_the_hole's_images_already_included_eV": 0.0}}], "agreement_of_the_functionals": {"shifts_whose_sign_they_agree_on": 6, "shifts_whose_sign_they_disagree_on": 0, "other_shifts_within_0.1_eV_of_zero_in_one_or_more": 2, "their_mean_span": "0.08 eV, or 10% of the shifts' mean size"}, "clean_face's_top_atoms'_binding_energies_in_r²SCAN_eV": ["Al bonded to 6 Ni and 4 Al, 0.0 Å deep: 72.25", "Ni bonded to 6 Al and 4 Ni, 0.2 Å deep: 852.50", "Al bonded to 8 Ni and 6 Al, 2.1 Å deep: 72.27", "Ni bonded to 8 Al and 6 Ni, 2.1 Å deep: 852.83"], "structure": {"about": "In Å, with z along the outward normal. The atoms with lines are numbered, and the rest of the species and the slab's nearest atoms follow.", "cell_ang": [[11.43, 0.0, 0.0], [-5.715, 8.082, 0.0], [0.0, 0.0, 21.0]], "atoms": ["Al1 0.00 0.00 0.00", "O2 0.71 -1.71 -0.24", "C3 1.08 -2.72 0.74", "C4 -1.69 -0.08 1.02", "C5 -0.17 -3.39 1.27", "Ni6 -0.66 0.11 -2.48", "Al7 0.72 -1.96 -2.07", "C 1.34 1.21 0.82", "H 1.18 2.28 0.60", "H 2.37 0.98 0.53", "H 1.26 1.11 1.91", "H -2.23 0.87 0.93", "H -1.48 -0.23 2.08", "H -2.38 -0.86 0.70", "C 1.93 -2.09 1.82", "H 0.10 -4.20 1.96", "H -0.76 -3.81 0.45", "H -0.80 -2.67 1.81", "H 1.68 -3.45 0.19", "H 2.80 -1.59 1.39", "H 1.36 -1.35 2.39", "H 2.28 -2.86 2.51", "Al 0.73 0.09 -4.40", "Al -2.13 0.09 -4.39", "Al 0.72 2.12 -2.29", "Al -2.12 2.10 -2.30", "Ni -0.72 -3.96 -2.51", "Ni 2.18 -3.96 -2.50", "Al -2.14 -1.92 -2.32", "Ni 2.16 0.10 -2.50", "Ni -0.67 -1.92 -4.37", "Ni 2.13 -1.93 -4.37", "Ni -0.70 2.10 -4.42", "Al 3.61 -1.93 -2.31", "Ni -3.58 0.09 -2.49", "Al 0.73 -3.96 -4.39", "Al -2.13 -5.97 -2.30"]}, "run_times": ["the ground state of a slab in VASP, in PBEsol and then RPBE and then r²SCAN (84 atoms): 1,073 s on 16 vCPUs (AMD EPYC).", "a core hole of a slab in VASP, in PBEsol and then RPBE and then r²SCAN, 7 runs (84 atoms): 708 to 1,346 s each on 16 vCPUs (AMD EPYC, Intel Xeon)."]}